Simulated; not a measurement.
{"formula": "Mg8Rh2Ga", "space_group": "C2/m", "property": "plasma frequency and Fermi velocity", "method": {"name": "r²SCAN", "program": "The DFT code and BoltzTraP2 26.3.1", "known_error": "In our tests on 28 metals, its plasma frequencies missed the measured ones by 13% in the median and were mostly too high, most of all in the magnets Fe and FeSn, at 1.7 and 2.6 times the measured."}, "notes": ["BoltzTraP2 interpolated the bands from 783 irreducible k-points. The sums over the Fermi surface are at 300 K, without spin–orbit coupling. The plasma frequency is Drude's, unscreened. All electrons are taken to have one mean free path λ, which isn't calculated. Correlations that make electrons heavier are left out."], "structure": {"cell": {"a": 14.424, "b": 4.466, "c": 6.802, "beta": 113.11}, "sites": [["Mg", "4i", 0.1204, 0, 0.4562], ["Mg", "4i", 0.1776, 0, 0.9223], ["Mg", "4i", 0.3348, 0, 0.7677], ["Mg", "4i", 0.4638, 0, 0.2681], ["Rh", "4i", 0.2941, 0, 0.3451], ["Ga", "2a", 0, 0, 0]], "relaxed_in": "r²SCAN", "starting_structure": "a calculated one from the Alexandria database"}, "values": {"plasma_frequency_eV": 3.89, "rms_fermi_velocity_1e5_m_per_s": 5.8, "resistivity_times_mean_free_path_1e-16_ohm_m2": 20.4, "lowest_plasma_frequency_eV": 3.5, "highest_plasma_frequency_eV": 4.14, "resistivity_times_mean_free_path_along_best_axis_1e-16_ohm_m2": 18.5, "resistivity_times_mean_free_path_along_worst_axis_1e-16_ohm_m2": 24.1}, "ground_state": {"method": "r²SCAN", "program": "dft", "energy_above_hull_meV_per_atom": 49, "magnetic_order": "none"}, "notes_on_the_results": {"notes": ["The plasma frequency is 4.14 eV along b, 4.01 at 12° from the normal to the ab plane and 3.50 at 12° from a, with a root mean square of 3.89. On their own k-mesh, these sums have 0.32 states per eV and atom at the Fermi level.", "The resistivity times λ is 18.5 × 10⁻¹⁶ Ω m² along b, 19.4 at 8° from the normal to the ab plane and 24.1 at 8° from a, with a harmonic mean of 20.4."]}, "run_times": {"this_property": ["r²SCAN single point with band energies, 5 runs (11 atoms, 243 k-points): from 11 s (bands at 112 k-points) to 26 s (bands at 783 k-points) on 16 vCPUs (AMD EPYC), summing to 78 s.", "BoltzTraP2, band interpolation and Boltzmann transport, 3 runs (11 atoms, 6 bands): from 6 s (112 irreducible k-points) to 10 s (282 irreducible k-points) on 4 vCPUs (AMD EPYC), summing to 25 s.", "Together these used 22 vCPU-minutes."]}}